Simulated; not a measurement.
{"material": "PbZr₀.₂₅Hf₀.₇₅O₃/BaTiO₃ on BaTiO₃(001)", "family": "junctions of perovskite oxides", "design": {"substrate": "BaTiO3", "face": "001", "first": "PbZr0.25Hf0.75O3", "second": "BaTiO3"}, "junction": "PbZr₀.₂₅Hf₀.₇₅O₃/BaTiO₃ on BaTiO₃(001)", "structure": "perovskite", "substrate": "BaTiO₃", "face": "(001)", "method": {"program": "dft", "version": "0.2.0 for most permittivities and relaxations of superlattices", "settings": "PAW at 520 eV. Each layer is relaxed in r²SCAN as a strained bulk crystal. Its band edges are those of a dielectric-dependent hybrid, which is PBE0 with its share of exact exchange set once to the inverse of the layer's electronic permittivity in r²SCAN. r²SCAN adds the shifts from a finer k-mesh and from spin–orbit coupling. The potentials at the atoms of an r²SCAN superlattice line up the two layers, whose middles are held while the interfaces relax, and the barriers are the mean of its two interfaces'."}, "check_against_measurements": {"summary": "The barrier for holes was compared with five measured junctions (Schafranek et al., 2011; Treske et al., 2015; Baniecki et al., 2017; Kim et al., 2019; Hoffmann et al., 2026), which are too few for a verdict. Two of the five are photoemission values that their authors think 0.3 and 0.4 eV too small, and two more junctions were left out since laboratories disagree. Its mean error was 0.58 eV in a value, more than the measured values' mean size of 0.34 eV, and 0.43 eV in a change between two junctions, which beats predicting no change (0.73 eV) only through one of the five. Two barriers calculated as 1.1 eV were measured as 0.16 and 0.30 eV, and one calculated as −0.54 eV as 0.15 eV. HSE06, which hadn't been chosen beforehand, did better on the same five, with 0.37 eV in a value and 0.16 eV in a change. The barrier for electrons did worse than predicting no change, with a mean error of 1.2 eV on six junctions, whose values were derived from valence offsets and gaps, or from tunnelling fits that their authors call underestimates (Kim et al., 2017 and 2019; Cho et al., 2021). Alloys and the gaps are unchecked.", "properties": {"barrier for holes": {"bar": "missed, with too few cases, an error in a change of 0.43 eV, against a bar of 0.35 and 0.73 for predicting no change, and an error in a value of 0.58 eV, against a bar of 0.17", "least_change_taken_as_resolved": "0.75 eV"}}, "failed": {"barrier for electrons": "an error in a change of 0.83 eV, against a bar of 0.13 and 0.27 for predicting no change"}}, "warnings": "An alloy is one small ordered cell, the interfaces are undoped, and the atoms don't vibrate. Whether a layer could be grown, or would relax its strain, separate or take another structure, is untested. Each bulk layer keeps a centre of inversion, so a ferroelectric is calculated unpolarised. The superlattice's free planes can polarise. In five junctions with a titanate, barring their moves in the plane changed the r²SCAN line-up by up to 0.05 eV. Relaxed in the DFT code's r²SCAN, eleven alloys' lattice constants lay from 0.1% below to 0.8% above the interpolated ones, so an alloy's strains can be out by that much. Two B cations in equal amounts are in rock-salt order, whose gap may be far from a random alloy's. The layers share an AO plane at one interface and a BO₂ plane at the other, and the barriers are the mean of the two. Those planes leave no charge even where the cations' valences differ, so any electron gas is left out.", "definitions": "The barrier for electrons is the second layer's conduction edge less the first's, and that for holes is the first's valence edge less the second's. Of the four methods, the last is the result, and the only one that the check against measurements speaks of. The substrate only sets the lattice in the plane. Strain is positive under tension, against a lattice that in an alloy is interpolated linearly between calculated ones.", "barriers_from_the_first_layer_into_the_second_eV": {"r²SCAN": {"electrons": -0.736, "holes": 0.376}, "HSE06": {"electrons": -0.512, "holes": 0.656}, "dielectric-dependent hybrid": {"electrons": -0.559, "holes": 0.55}, "that hybrid with spin–orbit coupling": {"electrons": -0.241, "holes": 0.535}}, "calculated_alignment": "staggered (type II)", "layers": [{"material": "PbZr₀.₂₅Hf₀.₇₅O₃", "is_an_ordered_model_of_an_alloy": true, "strains_along_the_cell_vectors_in_the_plane_percent": [-2.97, -2.97], "principal_strains_in_the_plane_percent": [-2.97, -2.97], "strain_along_the_growth_percent": 2.91, "mean_bonds_A": {"Zr–O": 2.087, "Hf–O": 2.074}, "mean_B_O_B_angles_degrees": {"in the plane": 153.8, "across the plane": 168.0}, "electronic_permittivity_r2scan": 5.88, "share_of_exact_exchange": 0.17, "orbitals_of_the_edges_r2scan": {"valence": {"O 2p": 0.748, "Pb 6s": 0.239, "Pb 6p": 0.007}, "conduction": {"O 2s": 0.145, "O 2p": 0.036, "Zr 4d": 0.012, "Hf 5s": 0.007, "Hf 5d": 0.034, "Pb 6p": 0.761}}, "gap_eV": {"r²SCAN": 2.532, "HSE06": 3.078, "dielectric-dependent hybrid": 3.212, "that hybrid with spin–orbit coupling": 2.893}, "structure_before_relaxing_A": {"symbols": ["O", "O", "O", "O", "O", "O", "O", "O", "O", "O", "O", "O", "Zr", "Hf", "Hf", "Hf", "Pb", "Pb", "Pb", "Pb"], "cell": [[5.649, 0.0, 0.0], [0.0, 5.649, 0.0], [0.0, 0.0, 8.383367]], "positions": [[1.271025, 1.553475, -0.209598], [4.095525, 1.271025, 0.209598], [1.553475, 4.377975, -0.209598], [4.377975, 4.095525, 0.209598], [0.282431, 0.0, 2.095842], [2.542069, 2.8245, 2.095842], [1.553475, 1.271025, 4.401282], [4.377975, 1.553475, 3.982085], [1.271025, 4.095525, 4.401282], [4.095525, 4.377975, 3.982085], [-0.282431, 0.0, 6.287525], [3.106931, 2.8245, 6.287525], [0.0, 0.0, 0.0], [2.8245, 2.8245, 0.0], [0.0, 0.0, 4.191684], [2.8245, 2.8245, 4.191684], [2.8245, 0.0, 2.095842], [0.0, 2.8245, 2.095842], [2.8245, 0.0, 6.287525], [0.0, 2.8245, 6.287525]]}, "structure_after_relaxing_A": {"symbols": ["O", "O", "O", "O", "O", "O", "O", "O", "O", "O", "O", "O", "Zr", "Hf", "Hf", "Hf", "Pb", "Pb", "Pb", "Pb"], "cell": [[5.649, 0.0, 0.0], [0.0, 5.649, 0.0], [-0.038268, -0.045998, 8.472288]], "positions": [[1.046502, 1.703531, 8.465857], [3.909843, 1.094999, 0.162412], [1.700889, 4.508002, 8.309876], [4.56423, 3.89947, 0.006431], [0.152232, -0.170041, 2.129214], [2.656318, 2.964974, 2.117857], [1.708242, 1.07507, 4.24016], [4.521345, 1.694013, 4.07181], [1.089386, 3.908989, 4.400478], [3.90249, 4.527932, 4.232128], [5.4585, 0.124042, 6.343074], [2.954413, 2.638027, 6.354431], [-0.0, -0.0, 0.0], [2.8245, 2.8245, -0.0], [-0.019134, -0.022999, 4.236144], [2.805366, 2.801501, 4.236144], [2.764681, -0.061621, 2.145468], [0.041406, 2.865047, 2.102802], [2.846051, 0.015622, 6.32682], [-0.079675, 2.737955, 6.369486]]}}, {"material": "BaTiO₃", "is_an_ordered_model_of_an_alloy": false, "strains_along_the_cell_vectors_in_the_plane_percent": [0.0, 0.0], "principal_strains_in_the_plane_percent": [0.0, 0.0], "strain_along_the_growth_percent": -0.01, "mean_bonds_A": {"Ti–O": 1.997}, "mean_B_O_B_angles_degrees": {"in the plane": 180.0, "across the plane": 180.0}, "electronic_permittivity_r2scan": 6.04, "share_of_exact_exchange": 0.165, "orbitals_of_the_edges_r2scan": {"valence": {"O 2p": 1.0}, "conduction": {"Ti 3d": 1.0}}, "gap_eV": {"r²SCAN": 2.173, "HSE06": 3.222, "dielectric-dependent hybrid": 3.203, "that hybrid with spin–orbit coupling": 3.187}, "structure_before_relaxing_A": {"symbols": ["O", "O", "O", "O", "O", "O", "O", "O", "O", "O", "O", "O", "Ti", "Ti", "Ti", "Ti", "Ba", "Ba", "Ba", "Ba"], "cell": [[5.649, 0.0, 0.0], [0.0, 5.649, 0.0], [0.0, 0.0, 7.988]], "positions": [[1.271025, 1.553475, -0.199722], [4.095525, 1.271025, 0.199722], [1.553475, 4.377975, -0.199722], [4.377975, 4.095525, 0.199722], [0.282418, 0.0, 1.997], [2.542082, 2.8245, 1.997], [1.271025, 1.553475, 4.193722], [4.095525, 1.271025, 3.794278], [1.553475, 4.377975, 4.193722], [4.377975, 4.095525, 3.794278], [-0.282418, 0.0, 5.991], [3.106918, 2.8245, 5.991], [0.0, 0.0, 0.0], [2.8245, 2.8245, 0.0], [0.0, 0.0, 3.994], [2.8245, 2.8245, 3.994], [2.8245, 0.0, 1.997], [0.0, 2.8245, 1.997], [2.8245, 0.0, 5.991], [0.0, 2.8245, 5.991]]}, "structure_after_relaxing_A": {"symbols": ["O", "O", "O", "O", "O", "O", "O", "O", "O", "O", "O", "O", "Ti", "Ti", "Ti", "Ti", "Ba", "Ba", "Ba", "Ba"], "cell": [[5.649, 0.0, 0.0], [0.0, 5.649, 0.0], [0.0, 0.0, 7.987592]], "positions": [[1.412402, 1.412211, 7.987475], [4.236902, 1.412289, 0.000116], [1.412098, 4.236711, 7.987475], [4.236598, 4.236789, 0.000116], [0.000198, -4.3e-05, 1.996898], [2.824302, 2.824457, 1.996898], [1.412402, 1.412211, 3.993912], [4.236902, 1.412289, 3.99368], [1.412098, 4.236711, 3.993912], [4.236598, 4.236789, 3.99368], [5.648802, 4.3e-05, 5.990694], [2.824698, 2.824543, 5.990694], [0.0, 0.0, -0.0], [2.8245, 2.8245, -0.0], [-0.0, 0.0, 3.993796], [2.8245, 2.8245, 3.993796], [2.824537, -9e-06, 1.996898], [-3.7e-05, 2.824491, 1.996898], [2.824463, 9e-06, 5.990694], [3.7e-05, 2.824509, 5.990694]]}}], "superlattice": {"thicknesses_A": {"BaTiO₃": 22.0, "PbZr₀.₂₅Hf₀.₇₅O₃": 27.5}, "atoms_held": [1, 3, 6, 8, 11, 14, 17, 20, 23, 26, 29, 31, 34, 36, 39, 42, 45, 48, 51, 53, 56, 59, 63, 66, 70, 73, 76, 79, 82, 85, 89, 92, 95, 98, 102, 105, 108, 111, 115, 118], "structure_before_relaxing_A": {"symbols": ["O", "O", "O", "O", "O", "O", "O", "O", "O", "O", "O", "O", "O", "O", "O", "O", "O", "O", "O", "O", "O", "O", "O", "O", "O", "O", "O", "O", "O", "O", "O", "O", "O", "Ti", "Ti", "Ti", "Ti", "Ti", "Ti", "Ti", "Ti", "Ti", "Ti", "Ti", "Ba", "Ba", "Ba", "Ba", "Ba", "Ba", "Ba", "Ba", "Ba", "Ba", "Ba", "O", "O", "O", "O", "O", "O", "O", "O", "O", "O", "O", "O", "O", "O", "O", "O", "O", "O", "O", "O", "O", "O", "O", "O", "O", "O", "O", "O", "O", "O", "O", "O", "O", "O", "O", "O", "O", "O", "O", "Zr", "Zr", "Zr", "Hf", "Hf", "Hf", "Hf", "Hf", "Hf", "Hf", "Hf", "Hf", "Hf", "Pb", "Pb", "Pb", "Pb", "Pb", "Pb", "Pb", "Pb", "Pb", "Pb", "Pb", "Pb", "Pb"], "cell": [[5.649, 0.0, 0.0], [0.0, 5.649, 0.0], [-0.124371, -0.149494, 49.500814]], "positions": [[1.288031, 1.262718, 49.500697], [1.412402, 1.412211, 7.987475], [1.412402, 1.412211, 15.975067], [4.236902, 1.412289, 7.987708], [4.236902, 1.412289, 15.9753], [1.287727, 4.087217, 49.500697], [1.412098, 4.236711, 7.987475], [1.412098, 4.236711, 15.975067], [4.236598, 4.236789, 7.987708], [4.236598, 4.236789, 15.9753], [0.000198, -4.3e-05, 1.996898], [0.000198, -4.3e-05, 9.98449], [0.000198, -4.3e-05, 17.972082], [2.824302, 2.824457, 1.996898], [2.824302, 2.824457, 9.98449], [2.824302, 2.824457, 17.972082], [1.412402, 1.412211, 3.993912], [1.412402, 1.412211, 11.981504], [1.412402, 1.412211, 19.969096], [4.236902, 1.412289, 3.99368], [4.236902, 1.412289, 11.981272], [4.236902, 1.412289, 19.968864], [1.412098, 4.236711, 3.993912], [1.412098, 4.236711, 11.981504], [1.412098, 4.236711, 19.969096], [4.236598, 4.236789, 3.99368], [4.236598, 4.236789, 11.981272], [4.236598, 4.236789, 19.968864], [-0.000198, 4.3e-05, 5.990694], [-0.000198, 4.3e-05, 13.978286], [2.824698, 2.824543, 5.990694], [2.824698, 2.824543, 13.978286], [2.824698, 2.824543, 21.965878], [-0.0, -0.0, 0.0], [-0.0, -0.0, 7.987592], [-0.0, -0.0, 15.975184], [2.8245, 2.8245, 7.987592], [2.8245, 2.8245, 15.975184], [-0.0, -0.0, 3.993796], [-0.0, -0.0, 11.981388], [-0.0, -0.0, 19.96898], [2.8245, 2.8245, 3.993796], [2.8245, 2.8245, 11.981388], [2.8245, 2.8245, 19.96898], [2.824537, -9e-06, 1.996898], [2.824537, -9e-06, 9.98449], [2.824537, -9e-06, 17.972082], [-3.7e-05, 2.824491, 1.996898], [-3.7e-05, 2.824491, 9.98449], [-3.7e-05, 2.824491, 17.972082], [2.824463, 9e-06, 5.990694], [2.824463, 9e-06, 13.978286], [3.7e-05, 2.824509, 5.990694], [3.7e-05, 2.824509, 13.978286], [3.7e-05, 2.824509, 21.965878], [1.075203, 1.73803, 24.077519], [1.036935, 1.692032, 32.549807], [0.998667, 1.646034, 41.022095], [3.900276, 1.0835, 24.246362], [3.862008, 1.037502, 32.71865], [3.82374, 0.991504, 41.190938], [3.909843, 1.094999, 0.162412], [1.72959, 4.542501, 23.921538], [1.691322, 4.496503, 32.393826], [1.653054, 4.450505, 40.866114], [4.554663, 3.887971, 24.090381], [4.516395, 3.841973, 32.562669], [4.478127, 3.795975, 41.034957], [4.56423, 3.89947, 0.006431], [0.142665, 5.46746, 26.213164], [0.104397, 5.421462, 34.685452], [0.066129, 5.375464, 43.15774], [2.646751, 2.953475, 26.201807], [2.608483, 2.907477, 34.674095], [2.570215, 2.861479, 43.146383], [1.698675, 1.063571, 28.32411], [1.660407, 1.017573, 36.796398], [1.622139, 0.971575, 45.268686], [4.511778, 1.682514, 28.15576], [4.47351, 1.636516, 36.628048], [4.435242, 1.590518, 45.100336], [1.079819, 3.89749, 28.484428], [1.041551, 3.851492, 36.956716], [1.003283, 3.805494, 45.429004], [3.892923, 4.516433, 28.316078], [3.854655, 4.470435, 36.788366], [3.816387, 4.424437, 45.260654], [5.487201, 0.158541, 21.954736], [5.448933, 0.112543, 30.427024], [5.410665, 0.066545, 38.899312], [5.372397, 0.020547, 47.3716], [2.944846, 2.626528, 30.438381], [2.906578, 2.58053, 38.910669], [2.86831, 2.534532, 47.382957], [-0.009567, -0.011499, 24.08395], [-0.047835, -0.057497, 32.556238], [-0.086103, -0.103495, 41.028526], [2.814933, 2.813001, 24.08395], [2.776665, 2.767003, 32.556238], [2.738397, 2.721005, 41.028526], [2.8245, 2.8245, 0.0], [-0.028701, -0.034498, 28.320094], [-0.066969, -0.080496, 36.792382], [-0.105237, -0.126494, 45.26467], [2.795799, 2.790002, 28.320094], [2.757531, 2.744004, 36.792382], [2.719263, 2.698006, 45.26467], [2.755114, -0.07312, 26.229418], [2.716846, 5.529882, 34.701706], [2.678578, 5.483884, 43.173994], [0.031839, 2.853548, 26.186752], [-0.006429, 2.80755, 34.65904], [-0.044697, 2.761552, 43.131328], [2.874752, 0.050121, 21.938482], [2.836484, 0.004123, 30.41077], [2.798216, -0.041875, 38.883058], [2.759948, -0.087873, 47.355346], [5.559758, 2.726456, 30.453436], [5.52149, 2.680458, 38.925724], [5.483222, 2.63446, 47.398012]]}, "structure_after_relaxing_A": {"symbols": ["O", "O", "O", "O", "O", "O", "O", "O", "O", "O", "O", "O", "O", "O", "O", "O", "O", "O", "O", "O", "O", "O", "O", "O", "O", "O", "O", "O", "O", "O", "O", "O", "O", "Ti", "Ti", "Ti", "Ti", "Ti", "Ti", "Ti", "Ti", "Ti", "Ti", "Ti", "Ba", "Ba", "Ba", "Ba", "Ba", "Ba", "Ba", "Ba", "Ba", "Ba", "Ba", "O", "O", "O", "O", "O", "O", "O", "O", "O", "O", "O", "O", "O", "O", "O", "O", "O", "O", "O", "O", "O", "O", "O", "O", "O", "O", "O", "O", "O", "O", "O", "O", "O", "O", "O", "O", "O", "O", "O", "Zr", "Zr", "Zr", "Hf", "Hf", "Hf", "Hf", "Hf", "Hf", "Hf", "Hf", "Hf", "Hf", "Pb", "Pb", "Pb", "Pb", "Pb", "Pb", "Pb", "Pb", "Pb", "Pb", "Pb", "Pb", "Pb"], "cell": [[5.649, 0.0, 0.0], [0.0, 5.649, 0.0], [-0.124371, -0.149494, 49.500814]], "positions": [[1.230465, 1.229357, 49.411459], [1.412402, 1.412211, 7.987475], [1.464643, 1.43014, 15.979994], [4.236902, 1.412289, 7.987708], [4.29116, 1.391636, 15.982976], [1.248307, 4.128726, 49.365533], [1.412098, 4.236711, 7.987475], [1.465369, 4.218489, 15.976515], [4.236598, 4.236789, 7.987708], [4.291247, 4.254154, 15.979466], [0.019857, -0.022292, 1.983801], [0.000198, -4.3e-05, 9.98449], [0.003416, -0.01025, 17.978678], [2.80999, 2.814071, 2.013599], [2.824302, 2.824457, 9.98449], [2.816371, 2.827422, 17.973978], [1.393317, 1.357299, 3.988906], [1.412402, 1.412211, 11.981504], [1.36009, 1.381824, 19.973489], [4.258682, 1.358714, 3.977415], [4.236902, 1.412289, 11.981272], [4.186455, 1.430373, 19.951454], [1.430455, 4.182559, 3.995201], [1.412098, 4.236711, 11.981504], [1.351845, 4.239696, 19.993551], [4.213955, 4.183126, 3.984784], [4.236598, 4.236789, 11.981272], [4.167407, 4.215571, 19.977773], [-0.00152, -0.012454, 5.997257], [-0.000198, 4.3e-05, 13.978286], [2.826783, 2.809026, 5.995762], [2.824698, 2.824543, 13.978286], [2.836742, 2.730743, 21.965722], [0.00054, 0.029988, -0.084768], [0.0, 0.0, 7.987592], [-0.096711, -0.001809, 15.975941], [2.8245, 2.8245, 7.987592], [2.725022, 2.8246, 15.980601], [0.006182, 0.105286, 3.968526], [0.0, 0.0, 11.981388], [0.116553, 0.008575, 19.97247], [2.825095, 2.931793, 3.999981], [2.8245, 2.8245, 11.981388], [2.925812, 2.837078, 19.980695], [2.827444, 0.019641, 1.989765], [2.824537, -9e-06, 9.98449], [2.828745, 0.001017, 17.976074], [-0.000544, 2.850882, 1.990202], [-3.7e-05, 2.824491, 9.98449], [-0.002068, 2.823984, 17.96711], [2.826267, 0.018986, 6.00045], [2.824463, 9e-06, 13.978286], [2.8e-05, 2.841362, 6.000519], [3.7e-05, 2.824509, 13.978286], [0.040474, 2.843486, 21.937206], [1.096449, 1.723429, 24.180067], [1.036935, 1.692032, 32.549807], [0.996504, 1.646191, 41.02396], [3.922058, 1.103494, 24.108134], [3.862008, 1.037502, 32.71865], [3.82052, 0.990013, 41.185772], [4.251398, 1.337403, -0.027853], [1.719814, 4.534026, 23.909941], [1.691322, 4.496503, 32.393826], [1.648113, 4.448397, 40.874594], [4.537545, 3.912862, 24.178936], [4.516395, 3.841973, 32.562669], [4.475211, 3.797738, 41.03852], [4.29877, 4.253871, -0.067211], [0.154903, 5.471237, 26.228178], [0.104397, 5.421462, 34.685452], [0.056814, 5.376098, 43.172358], [2.656813, 2.971538, 26.21712], [2.608483, 2.907477, 34.674095], [2.5732, 2.849451, 43.140573], [1.710173, 1.06139, 28.314174], [1.660407, 1.017573, 36.796398], [1.644365, 0.941155, 45.284933], [4.518079, 1.687455, 28.186867], [4.47351, 1.636516, 36.628048], [4.443932, 1.593897, 45.160519], [1.088753, 3.905133, 28.506395], [1.041551, 3.851492, 36.956716], [0.962164, 3.761594, 45.401973], [3.891868, 4.526952, 28.310794], [3.854655, 4.470435, 36.788366], [3.796855, 4.43782, 45.265242], [5.507391, 0.01907, 21.945254], [5.460678, 0.107641, 30.432676], [5.410665, 0.066545, 38.899312], [5.425271, -0.138148, 47.397298], [2.93901, 2.6346, 30.443669], [2.906578, 2.58053, 38.910669], [2.794866, 2.601709, 47.333692], [0.011862, -0.007854, 24.103422], [-0.047835, -0.057497, 32.556238], [-0.087978, -0.100909, 41.034681], [2.820944, 2.826262, 24.100125], [2.776665, 2.767003, 32.556238], [2.737245, 2.720145, 41.02157], [2.829656, 2.837565, -0.094327], [-0.024819, -0.030682, 28.329259], [-0.066969, -0.080496, 36.792382], [-0.102433, -0.117754, 45.294712], [2.800866, 2.792, 28.328514], [2.757531, 2.744004, 36.792382], [2.71899, 2.69525, 45.246946], [2.757092, -0.079287, 26.230928], [2.716846, 5.529882, 34.701706], [2.677607, 5.484994, 43.174491], [0.03877, 2.859845, 26.196433], [-0.006429, 2.80755, 34.65904], [-0.049942, 2.773304, 43.137487], [2.972142, 0.083199, 21.91277], [2.833001, 0.000694, 30.410634], [2.798216, -0.041875, 38.883058], [2.781836, -0.08648, 47.390328], [5.564825, 2.73136, 30.45818], [5.52149, 2.680458, 38.925724], [5.537524, 2.784837, 47.41686]]}}, "run_times": ["r²SCAN relaxation of a strained layer in the DFT code, 4 runs (20 atoms): 22 to 107 s each on 16 vCPUs (AMD EPYC, Intel Xeon).", "r²SCAN bands and permittivity of a strained layer in the DFT code, 2 runs (20 atoms): 106 to 207 s each on 16 vCPUs (Intel Xeon).", "r²SCAN, HSE06, dielectric-dependent hybrid and spin–orbit levels of a strained layer in the DFT code, 2 runs (20 atoms): 122 to 254 s each on 16 vCPUs (AMD EPYC, Intel Xeon).", "r²SCAN relaxation of the superlattice (120 atoms): 652 s on 16 vCPUs (Intel Xeon)."]}